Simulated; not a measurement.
{"material": "amorphous SiO₂/largely crystalline HfO₂ with an oxide layer of 75% Lu and 25% Gd", "family": "dipole layers between amorphous silica and largely crystalline hafnia", "design": {"dopant": "Lu", "codopant": "Gd", "share": 25}, "added_cations_1e14_per_cm2": {"Gd": 1.81, "Lu": 5.44}, "method": "Learned potentials made this structure. NEP89 quenched the two films, and PET-MAD relaxed them, and then, with every mass set to 25 u, melted the middle of the stack at 5000 K, held it at 3200 K for 4.5 ps, cooled it to 1400 K in 9 ps and then to 100 K, and relaxed it. r²SCAN in VASP at 420 eV (PAW, Γ point, dipole correction) then relaxed it for up to 12 steps, towards 0.12 eV/Å. Atoms tagged 0 stayed where the potentials put them, and those tagged 2 moved as one body. A threshold shift is the vacuum step of a blank, which is the same stack with a layer of HfO₂, less this stack's. The learned potential is poor for open 4f shells, so it melted Y in place of Gd, and only the DFT relaxation tells the two apart. There Gd is trivalent, with its 4f electrons held in the core, so their levels are left out of the gap. Our DFT code has no PAW file of Eu, Gd or Yb with 4f in the core, so VASP calculated these cells. The undoped ones are our DFT code's.", "check_against_measurements": "This method missed its check: for six elements, differences between mean shifts were 0.32 V off, where 0.25 was allowed and predicting no change gives 0.44. That supports a large change's direction, and not its size. The other quantities are unchecked. Measured with Gd alone, in other stacks: about −0.35 V from a cap of unknown dose, though +0.11 V without the gate's silicon overlayer (Caraveo-Frescas et al., Applied Physics Letters, 2012). No measured shift was compared for Lu.", "limits": "There is no silicon channel, gate metal or fixed charge, and the layer was put at the interface by hand. The potentials have no explicit long-range electrostatics. PET-MAD's energies favour large dipoles more than r²SCAN's do, so it probably exaggerates differences between layers. The slab's free faces can set its gap. The melt's height is fixed by an assumed volume for each oxide, which the added thickness mostly repeats.", "note": "This is one small glass. Its step scatters from glass to glass by 0.6 to 1.2 V, depending on the layer, so only the mean of many is a prediction. A state's shares are of its weight inside VASP's PAW spheres, and another division would give other shares.", "zero_of_the_shifts": "The blank only adds HfO₂ to HfO₂, which should shift nothing, yet its vacuum step lies 0.26 ± 0.05 V from that of the stack with no layer, for an unknown cause. So the zero of these shifts is unsure by about that much, and those from the blank were mostly more negative than the measured ones.", "threshold_shift_of_all_cells_V": {"mean": -0.373, "standard_error": 0.072, "cells": 128, "mean_from_the_stack_with_no_layer": -0.108}, "r2SCAN": {"vacuum_step_hafnia_less_silica_eV": -2.462, "slab_gap_eV": 3.161, "highest_filled_state_shares": {"O": 0.95, "Si": 0.01, "Hf": 0.0, "Lu": 0.04, "Gd": 0.0}, "lowest_empty_state_shares": {"O": 0.13, "Si": 0.0, "Hf": 0.87, "Lu": 0.0, "Gd": 0.0}, "threshold_shift_V": 1.172, "largest_force_left_eV_per_angstrom": 0.199, "dopants": {"Gd": {"effective_coordination_number": 5.76, "oxygen_bond_angstrom": 2.35, "share_of_its_oxygens_on_Si": 0.82, "share_of_its_oxygens_on_Hf": 0.27}, "Lu": {"effective_coordination_number": 4.87, "oxygen_bond_angstrom": 2.168, "share_of_its_oxygens_on_Si": 0.54, "share_of_its_oxygens_on_Hf": 0.5}}, "Si_O_Si_bridges": 36, "oxygens_on_one_Si": 24, "O_O_bonds": 0}, "structure_from_the_learned_potentials": {"cell_angstrom": [10.5, 10.5, 29.0], "elements": "O Si O Si O O O Si Si Si Si O O O O O O O Si O O O O O O O O Si Si O O O Si Si Si Si O O O O O Si O Si Si O O Si O O O Si Si Si O O Si O O O O O O O O O O Si Si O O Si O O O Hf Hf O O O O Hf Hf O O Hf O O O Hf Hf O Hf O O O O O O Hf Hf Hf O Hf Hf O O O O O O O O O Hf Hf Hf O O O O Hf Hf O O O Hf O O Hf O Hf Hf O Hf O O O O Hf O O O O O O O O Lu Lu O O O Lu Gd O Lu Lu Lu Gd O O O O", "tags": "00011100100010000111001100100010110000110000111000011111110011111011111012211122112222122111112111222211121111111112222122222211112121212212222211111111111111111111", "positions_angstrom": [[5.39, 8.342, 5.754], [2.246, 3.444, 5.838], [2.34, 6.485, 7.822], [2.86, 5.513, 12.587], [7.685, 10.441, 10.394], [3.824, 1.685, 14.433], [1.194, 2.421, 5.121], [0.856, 8.887, 6.337], [8.968, 4.3, 9.442], [4.861, 2.137, 6.453], [2.404, 6.354, 6.193], [0.125, 1.775, 7.446], [6.236, 2.694, 15.228], [1.341, 10.381, 5.899], [5.27, 7.155, 8.07], [6.27, 3.005, 6.465], [5.158, 4.375, 8.313], [1.371, 1.779, 9.674], [2.018, 0.534, 18.909], [4.454, 8.501, 14.821], [3.773, 2.955, 5.546], [7.704, 4.504, 8.349], [3.818, 6.233, 11.437], [3.439, 3.372, 10.167], [3.962, 6.274, 5.825], [1.108, 8.76, 7.934], [2.585, 8.136, 9.933], [6.443, 4.4, 7.318], [5.823, 9.786, 6.368], [7.312, 9.922, 5.779], [6.02, 0.042, 15.092], [1.628, 7.661, 5.598], [6.014, 8.926, 14.805], [9.398, 0.667, 14.483], [0.986, 2.712, 8.426], [5.941, 8.342, 8.926], [6.418, 5.698, 6.326], [5.719, 9.681, 7.997], [3.134, 6.41, 13.957], [9.665, 7.352, 12.125], [4.353, 1.982, 8.004], [0.433, 1.247, 5.942], [5.031, 0.62, 5.895], [8.786, 10.09, 6.332], [5.445, 1.509, 14.475], [5.147, 8.347, 10.363], [3.24, 8.572, 12.399], [1.553, 7.498, 8.836], [9.752, 8.802, 6.069], [9.444, 0.815, 5.48], [1.853, 4.984, 5.503], [1.007, 1.647, 11.244], [9.729, 7.167, 10.493], [3.178, 8.012, 13.998], [5.858, 1.558, 12.866], [8.241, 6.192, 18.37], [3.753, 7.792, 10.996], [9.677, 8.7, 9.965], [0.121, 3.906, 9.073], [8.699, 10.322, 7.947], [7.518, 8.165, 9.066], [5.888, 5.532, 17.876], [0.773, 2.958, 12.16], [0.538, 6.653, 9.704], [10.345, 0.558, 11.494], [2.088, 3.343, 7.437], [8.913, 5.753, 10.289], [8.417, 9.532, 9.344], [4.669, 3.074, 9.207], [5.745, 2.44, 10.302], [2.342, 0.96, 11.98], [5.295, 6.881, 6.468], [6.052, 0.465, 20.303], [7.876, 0.527, 23.875], [7.548, 9.277, 22.062], [2.037, 4.013, 18.318], [0.056, 5.345, 16.171], [6.098, 7.508, 20.041], [10.317, 0.532, 23.824], [5.019, 9.283, 21.866], [8.859, 7.773, 20.189], [8.426, 7.362, 13.748], [1.185, 4.027, 22.35], [2.625, 4.025, 23.877], [5.066, 7.531, 23.824], [9.022, 5.777, 23.451], [6.774, 2.193, 18.218], [7.876, 4.027, 23.879], [2.298, 2.276, 22.063], [10.205, 2.386, 19.839], [7.431, 4.253, 18.21], [1.307, 1.944, 18.378], [5.262, 2.224, 19.695], [9.058, 0.755, 19.341], [2.626, 0.526, 23.877], [1.821, 8.714, 14.532], [6.774, 8.444, 13.454], [3.803, 3.396, 19.073], [7.548, 2.278, 22.063], [3.77, 5.776, 23.452], [3.771, 9.275, 23.45], [6.435, 4.028, 22.352], [6.196, 4.011, 20.158], [9.754, 6.007, 19.751], [4.977, 9.216, 19.721], [2.298, 9.277, 22.062], [3.618, 0.536, 19.213], [9.622, 7.014, 15.323], [1.021, 0.414, 20.243], [4.536, 8.012, 17.9], [8.903, 3.889, 19.643], [10.363, 4.174, 14.46], [1.24, 7.11, 16.799], [6.569, 9.519, 18.235], [2.534, 7.696, 18.331], [1.184, 0.527, 22.351], [9.022, 2.277, 23.452], [10.317, 4.032, 23.821], [10.271, 2.284, 21.867], [8.676, 4.232, 16.606], [7.876, 7.526, 23.876], [1.186, 7.527, 22.349], [9.021, 9.276, 23.451], [2.626, 7.525, 23.875], [10.27, 9.286, 21.865], [10.269, 5.786, 21.865], [10.031, 9.179, 19.644], [3.397, 8.021, 20.118], [1.062, 3.89, 20.237], [6.662, 7.468, 17.838], [2.298, 5.775, 22.062], [7.887, 0.404, 17.736], [6.435, 7.527, 22.351], [9.287, 9.228, 17.741], [6.435, 0.526, 22.35], [6.864, 8.035, 15.911], [7.548, 5.776, 22.065], [10.317, 7.532, 23.821], [0.803, 7.517, 19.762], [3.771, 2.276, 23.453], [5.02, 2.282, 21.868], [5.066, 4.031, 23.823], [5.066, 0.528, 23.823], [5.019, 5.785, 21.867], [8.814, 0.89, 16.013], [8.673, 3.326, 10.705], [2.888, 5.773, 18.627], [8.592, 1.725, 13.539], [8.056, 3.541, 14.699], [7.486, 1.665, 11.419], [8.122, 5.402, 13.504], [0.242, 5.124, 18.18], [3.282, 4.005, 13.003], [10.042, 4.656, 12.332], [1.013, 9.775, 12.734], [9.449, 9.518, 14.164], [4.706, 5.727, 19.712], [4.058, 2.335, 11.901], [0.188, 8.774, 16.063], [1.832, 2.792, 14.351], [1.574, 9.689, 18.064], [0.531, 0.917, 14.459], [1.731, 4.04, 16.316], [1.317, 5.685, 12.243]]}, "structure_after_r2SCAN": {"cell_angstrom": [10.5, 10.5, 29.0], "elements": "O Si O Si O O O Si Si Si Si O O O O O O O Si O O O O O O O O Si Si O O O Si Si Si Si O O O O O Si O Si Si O O Si O O O Si Si Si O O Si O O O O O O O O O O Si Si O O Si O O O Hf Hf O O O O Hf Hf O O Hf O O O Hf Hf O Hf O O O O O O Hf Hf Hf O Hf Hf O O O O O O O O O Hf Hf Hf O O O O Hf Hf O O O Hf O O Hf O Hf Hf O Hf O O O O Hf O O O O O O O O Lu Lu O O O Lu Gd O Lu Lu Lu Gd O O O O", "tags": "00011100100010000111001100100010110000110000111000011111110011111011111012211122112222122111112111222211121111111112222122222211112121212212222211111111111111111111", "positions_angstrom": [[5.39, 8.342, 5.754], [2.246, 3.444, 5.838], [2.34, 6.485, 7.822], [3.006, 5.52, 12.557], [7.678, 10.466, 10.372], [4.01, 1.677, 14.38], [1.194, 2.421, 5.121], [0.856, 8.887, 6.337], [8.966, 4.328, 9.428], [4.861, 2.137, 6.453], [2.404, 6.354, 6.193], [0.125, 1.775, 7.446], [6.437, 2.708, 15.173], [1.341, 10.381, 5.899], [5.27, 7.155, 8.07], [6.27, 3.005, 6.465], [5.158, 4.375, 8.313], [1.432, 1.765, 9.632], [2.424, 0.546, 18.539], [4.622, 8.564, 14.729], [3.773, 2.955, 5.546], [7.704, 4.504, 8.349], [3.9, 6.22, 11.352], [3.488, 3.335, 10.186], [3.962, 6.274, 5.825], [1.108, 8.76, 7.934], [2.568, 8.14, 9.952], [6.443, 4.4, 7.318], [5.823, 9.786, 6.368], [7.312, 9.922, 5.779], [6.231, 0.056, 14.95], [1.628, 7.661, 5.598], [6.185, 8.963, 14.599], [9.536, 0.631, 14.331], [0.986, 2.712, 8.426], [5.941, 8.342, 8.926], [6.418, 5.698, 6.326], [5.719, 9.681, 7.997], [3.37, 6.441, 13.896], [9.729, 7.348, 12.096], [4.353, 1.982, 8.004], [0.433, 1.247, 5.942], [5.031, 0.62, 5.895], [8.786, 10.09, 6.332], [5.629, 1.54, 14.409], [5.172, 8.379, 10.349], [3.362, 8.588, 12.324], [1.553, 7.498, 8.836], [9.752, 8.802, 6.069], [9.444, 0.815, 5.48], [1.853, 4.984, 5.503], [1.09, 1.665, 11.203], [9.708, 7.19, 10.469], [3.35, 8.049, 13.908], [6.01, 1.637, 12.803], [8.67, 6.209, 18.089], [3.799, 7.779, 10.942], [9.685, 8.736, 9.979], [0.121, 3.906, 9.073], [8.699, 10.322, 7.947], [7.525, 8.17, 9.067], [6.309, 5.582, 17.614], [0.858, 3.011, 12.051], [0.523, 6.666, 9.698], [10.402, 0.593, 11.43], [2.088, 3.343, 7.437], [8.887, 5.797, 10.238], [8.414, 9.545, 9.339], [4.7, 3.062, 9.196], [5.82, 2.44, 10.251], [2.406, 0.984, 11.968], [5.295, 6.881, 6.468], [6.501, 0.477, 19.926], [8.361, 0.545, 23.502], [8.033, 9.295, 21.688], [2.467, 4.027, 17.944], [0.307, 5.337, 15.938], [6.528, 7.535, 19.702], [10.802, 0.55, 23.451], [5.504, 9.301, 21.492], [9.326, 7.785, 19.915], [8.464, 7.352, 13.72], [1.671, 4.045, 21.977], [3.11, 4.044, 23.504], [5.552, 7.55, 23.45], [9.507, 5.795, 23.077], [7.2, 2.238, 17.984], [8.361, 4.045, 23.506], [2.784, 2.295, 21.689], [10.652, 2.433, 19.483], [7.819, 4.284, 18.016], [1.725, 1.949, 17.986], [5.656, 2.241, 19.357], [9.522, 0.761, 19.107], [3.111, 0.544, 23.503], [1.98, 8.75, 14.398], [6.864, 8.477, 13.212], [4.237, 3.379, 18.64], [8.033, 2.296, 21.69], [4.256, 5.794, 23.078], [4.256, 9.293, 23.077], [6.921, 4.046, 21.978], [6.576, 4.04, 19.841], [10.192, 6.035, 19.447], [5.356, 9.228, 19.364], [2.783, 9.295, 21.689], [4.028, 0.519, 18.839], [9.835, 6.999, 15.176], [1.485, 0.47, 19.907], [4.926, 7.968, 17.61], [9.324, 3.924, 19.412], [10.493, 4.154, 14.295], [1.504, 7.115, 16.586], [6.879, 9.508, 17.886], [2.916, 7.678, 17.988], [1.67, 0.545, 21.978], [9.507, 2.296, 23.079], [10.802, 4.05, 23.447], [10.756, 2.302, 21.493], [8.977, 4.196, 16.404], [8.362, 7.545, 23.503], [1.671, 7.545, 21.975], [9.506, 9.295, 23.078], [3.111, 7.544, 23.501], [10.755, 9.304, 21.491], [10.755, 5.804, 21.492], [10.484, 9.202, 19.334], [3.807, 8.005, 19.784], [1.563, 3.851, 19.894], [7.106, 7.476, 17.565], [2.783, 5.794, 21.689], [8.213, 0.421, 17.604], [6.921, 7.545, 21.977], [9.556, 9.2, 17.528], [6.92, 0.544, 21.977], [7.161, 8.001, 15.582], [8.034, 5.794, 21.691], [10.802, 7.55, 23.448], [1.241, 7.518, 19.451], [4.256, 2.294, 23.079], [5.506, 2.301, 21.495], [5.551, 4.049, 23.45], [5.552, 0.547, 23.449], [5.505, 5.804, 21.493], [9.021, 0.895, 15.878], [8.712, 3.381, 10.716], [3.274, 5.777, 18.33], [8.716, 1.711, 13.432], [8.228, 3.538, 14.557], [7.574, 1.705, 11.36], [8.221, 5.409, 13.44], [0.619, 5.046, 17.912], [3.42, 4.002, 12.915], [10.197, 4.72, 12.25], [1.031, 9.614, 12.49], [9.533, 9.477, 14.035], [5.093, 5.797, 19.373], [4.182, 2.304, 11.855], [0.399, 8.743, 15.843], [1.951, 2.695, 14.182], [1.904, 9.672, 17.782], [0.663, 0.807, 14.313], [2.025, 4.102, 15.998], [1.449, 5.772, 12.294]]}, "run_times": ["melt and quench of 2 cells with the learned potential PET-MAD, 64 runs (164 atoms): 4,223 to 5,994 s each on 4 vCPUs (AMD EPYC).", "r²SCAN relaxation in VASP, 128 runs (164 atoms): 2,207 to 19,687 s each on 16 vCPUs (AMD EPYC, Intel Xeon).", "HSE06 single point in VASP, 4 runs (164 atoms): 1,446 to 2,193 s each on 16 vCPUs (AMD EPYC)."]}